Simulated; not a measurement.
{"material": "amorphous La₀.₇Sr₀.₃O₁.₃₅ on 4H-SiC", "family": "amorphous insulators on GaN and silicon carbide", "design": {"channel": "4H-SiC", "host": "La", "guest": "Sr", "share": 0.3, "nitrogen": 0}, "what": "one periodic stack of amorphous La₀.₇Sr₀.₃O₁.₃₅ and 4H-SiC(0001), with two interfaces", "formula": "La26Sr11C120H24O62Si120", "method": "Quenched from the melt with the learned potential PET-MAD, and partly relaxed in r²SCAN with the channel's inner planes held. The barriers use this stack's line-up, HSE06 edges for the channel, and dielectric-dependent PBE0 edges for the vibrating glass. The channel is two mirrored halves, whose backs are capped with hydrogen and face each other across a gap.", "check_against_measurements": {"summary": "Barriers for holes were compared with 18 photoemission values from three groups, mostly of simple oxides on GaN. A change of insulator within one group's values was 0.63 eV off, against 1.03 eV for predicting no change, but among the metal oxides alone it was hardly better than predicting no change. Barriers for electrons failed the same check (1.6 eV off, no better than no change), and oxynitrides, the interface's own dipole and the other properties are unchecked.", "properties": {"barrier for holes": {"bar": "missed, with an error in a change of 0.63 eV, where 0.5 was allowed and predicting no change gives 1.03", "least_change_taken_as_resolved": "0.65 eV"}}, "failed": {"barrier for electrons": "an error in a change of 1.63 eV, against a bar of 0.50 and 1.60 for predicting no change"}}, "known_limit": "Against 12 measured cases on GaN and SiC, ten of this method's conduction edges were within about 0.8 eV, as often high as low. MgO's was about 3 eV too low, and that of an oxide of Al and Ti 1.5 eV too high. So a change in the barrier for electrons between insulators was no better than predicting none.", "caveats": ["By our own rule, a cell is partly crystallised if its cations' strongest Bragg peak is over half a perfect crystal's. Glassy ones have 0.15 to 0.4 of it, and some lie between.", "The hybrid's gaps of these glasses can miss those of real films by about 2 eV either way. Silica's is 9.9 eV against a measured 8.9 (Afanas'ev and Stesmans, 2000), and MgO's barriers on GaN are 2.3 eV for holes and 0.1 for electrons, against a measured 1.2 and 2.8 (Supardan and colleagues, 2019)."], "quench_ps": 13.8, "partly_crystallised": false, "strongest_bragg_peak_of_the_cations": 0.308, "barriers_ev": {"electrons": -0.011, "holes": 1.635}, "r2scan_gap_at_one_k_point_ev": 1.816, "largest_force_left_ev_angstrom": 0.155, "structure_from_learned_potential": {"lattice_angstrom": [[9.228, 5.328, 0.0], [-9.228, 5.328, 0.0], [0.0, 0.0, 48.446]], "sites_fractional": [["Si", 0.0026, 0.5052, 0.5666], ["Si", 0.1684, 0.8393, 0.5661], ["Si", 0.0007, 0.0029, 0.5606], ["Si", 0.1615, 0.3338, 0.5651], ["Si", 0.3361, 0.6678, 0.5676], ["Si", 0.3302, 0.1706, 0.567], ["Si", 0.5072, 0.503, 0.5666], ["Si", 0.67, 0.8319, 0.5656], ["Si", 0.4997, 0.0002, 0.5667], ["Si", 0.6676, 0.3339, 0.5682], ["Si", 0.8377, 0.6718, 0.5654], ["Si", 0.8306, 0.1641, 0.5656], ["C", 0.17, 0.6709, 0.5535], ["C", 0.3347, 0.0045, 0.5534], ["C", 0.1673, 0.1709, 0.5516], ["C", 0.3351, 0.5003, 0.5539], ["C", 0.5018, 0.8337, 0.5535], ["C", 0.5012, 0.3337, 0.5537], ["C", 0.6696, 0.6676, 0.5521], ["C", 0.8322, 0.0005, 0.5516], ["C", 0.6658, 0.1672, 0.5534], ["C", 0.8338, 0.5014, 0.5535], ["C", 0.0025, 0.8357, 0.5514], ["C", 0.9962, 0.3346, 0.5526], ["Si", 0.1675, 0.6675, 0.5143], ["Si", 0.3339, 0.001, 0.5142], ["Si", 0.1671, 0.1675, 0.5131], ["Si", 0.3339, 0.5004, 0.5144], ["Si", 0.4998, 0.8331, 0.5143], ["Si", 0.5004, 0.3332, 0.5145], ["Si", 0.6667, 0.6663, 0.5136], ["Si", 0.8329, 0.0001, 0.513], ["Si", 0.6662, 0.1671, 0.5142], ["Si", 0.833, 0.4997, 0.5143], ["Si", 0.0004, 0.8335, 0.5129], ["Si", 0.999, 0.3338, 0.5138], ["C", 0.1667, 0.5, 0.5008], ["C", 0.3333, 0.8333, 0.5008], ["C", 0.1667, 1.0, 0.5008], ["C", 0.3333, 0.3333, 0.5008], ["C", 0.5, 0.6667, 0.5008], ["C", 0.5, 0.1667, 0.5008], ["C", 0.6667, 0.5, 0.5008], ["C", 0.8333, 0.8333, 0.5008], ["C", 0.6667, 1.0, 0.5008], ["C", 0.8333, 0.3333, 0.5008], ["C", 0.0, 0.6667, 0.5008], ["C", 0.0, 0.1667, 0.5008], ["Si", 0.1667, 0.5, 0.4617], ["Si", 0.3333, 0.8333, 0.4617], ["Si", 0.1667, 1.0, 0.4617], ["Si", 0.3333, 0.3333, 0.4617], ["Si", 0.5, 0.6667, 0.4617], ["Si", 0.5, 0.1667, 0.4617], ["Si", 0.6667, 0.5, 0.4617], ["Si", 0.8333, 0.8333, 0.4617], ["Si", 0.6667, 1.0, 0.4617], ["Si", 0.8333, 0.3333, 0.4617], ["Si", 0.0, 0.6667, 0.4617], ["Si", 0.0, 0.1667, 0.4617], ["C", 0.1667, 0.6667, 0.4487], ["C", 0.3333, 0.0, 0.4487], ["C", 0.1667, 0.1667, 0.4487], ["C", 0.3333, 0.5, 0.4487], ["C", 0.5, 0.8333, 0.4487], ["C", 0.5, 0.3333, 0.4487], ["C", 0.6667, 0.6667, 0.4487], ["C", 0.8333, 0.0, 0.4487], ["C", 0.6667, 0.1667, 0.4487], ["C", 0.8333, 0.5, 0.4487], ["C", 0.0, 0.8333, 0.4487], ["C", 0.0, 0.3333, 0.4487], ["Si", 0.1667, 0.6667, 0.4097], ["Si", 0.3333, 0.0, 0.4097], ["Si", 0.1667, 0.1667, 0.4097], ["Si", 0.3333, 0.5, 0.4097], ["Si", 0.5, 0.8333, 0.4097], ["Si", 0.5, 0.3333, 0.4097], ["Si", 0.6667, 0.6667, 0.4097], ["Si", 0.8333, 0.0, 0.4097], ["Si", 0.6667, 0.1667, 0.4097], ["Si", 0.8333, 0.5, 0.4097], ["Si", 0.0, 0.8333, 0.4097], ["Si", 0.0, 0.3333, 0.4097], ["C", 1.0, 0.5, 0.3969], ["C", 0.1667, 0.8333, 0.3969], ["C", 0.0, 0.0, 0.3969], ["C", 0.1667, 0.3333, 0.3969], ["C", 0.3333, 0.6667, 0.3969], ["C", 0.3333, 0.1667, 0.3969], ["C", 0.5, 0.5, 0.3969], ["C", 0.6667, 0.8333, 0.3969], ["C", 0.5, 1.0, 0.3969], ["C", 0.6667, 0.3333, 0.3969], ["C", 0.8333, 0.6667, 0.3969], ["C", 0.8333, 0.1667, 0.3969], ["Si", 1.0, 0.5, 0.3578], ["Si", 0.1667, 0.8333, 0.3578], ["Si", 0.0, 0.0, 0.3578], ["Si", 0.1667, 0.3333, 0.3578], ["Si", 0.3333, 0.6667, 0.3578], ["Si", 0.3333, 0.1667, 0.3578], ["Si", 0.5, 0.5, 0.3578], ["Si", 0.6667, 0.8333, 0.3578], ["Si", 0.5, 1.0, 0.3578], ["Si", 0.6667, 0.3333, 0.3578], ["Si", 0.8333, 0.6667, 0.3578], ["Si", 0.8333, 0.1667, 0.3578], ["C", 0.1667, 0.6667, 0.3448], ["C", 0.3333, 0.0, 0.3448], ["C", 0.1667, 0.1667, 0.3448], ["C", 0.3333, 0.5, 0.3448], ["C", 0.5, 0.8333, 0.3448], ["C", 0.5, 0.3333, 0.3448], ["C", 0.6667, 0.6667, 0.3448], ["C", 0.8333, 0.0, 0.3448], ["C", 0.6667, 0.1667, 0.3448], ["C", 0.8333, 0.5, 0.3448], ["C", 0.0, 0.8333, 0.3448], ["C", 0.0, 0.3333, 0.3448], ["H", 0.1667, 0.6667, 0.3227], ["H", 0.3333, 0.0, 0.3227], ["H", 0.1667, 0.1667, 0.3227], ["H", 0.3333, 0.5, 0.3227], ["H", 0.5, 0.8333, 0.3227], ["H", 0.5, 0.3333, 0.3227], ["H", 0.6667, 0.6667, 0.3227], ["H", 0.8333, 0.0, 0.3227], ["H", 0.6667, 0.1667, 0.3227], ["H", 0.8333, 0.5, 0.3227], ["H", 0.0, 0.8333, 0.3227], ["H", 0.0, 0.3333, 0.3227], ["Si", 0.9988, 0.5043, 0.9985], ["Si", 0.1803, 0.833, 0.9996], ["Si", 0.0036, 0.0046, 0.9978], ["Si", 0.1646, 0.3383, 0.9998], ["Si", 0.3451, 0.6691, 0.9993], ["Si", 0.3347, 0.1641, 0.0001], ["Si", 0.4913, 0.4893, 0.0004], ["Si", 0.6736, 0.8436, 0.9989], ["Si", 0.5038, 0.0016, 0.0058], ["Si", 0.6621, 0.329, 0.9986], ["Si", 0.8248, 0.6605, 0.9993], ["Si", 0.8361, 0.1723, 0.9988], ["C", 0.1721, 0.6653, 0.0122], ["C", 0.3356, 0.0004, 0.0143], ["C", 0.1682, 0.169, 0.012], ["C", 0.3327, 0.4993, 0.0137], ["C", 0.5059, 0.8363, 0.0138], ["C", 0.4993, 0.3294, 0.0136], ["C", 0.6617, 0.6668, 0.0117], ["C", 0.8393, 0.0056, 0.0123], ["C", 0.67, 0.169, 0.0135], ["C", 0.8298, 0.498, 0.0123], ["C", 0.0029, 0.832, 0.0099], ["C", 0.9988, 0.3377, 0.0127], ["Si", 0.1672, 0.6657, 0.0515], ["Si", 0.3332, 0.0, 0.053], ["Si", 0.1666, 0.1672, 0.0514], ["Si", 0.3328, 0.4996, 0.0521], ["Si", 0.5011, 0.8333, 0.0527], ["Si", 0.5, 0.3329, 0.0521], ["Si", 0.6657, 0.6667, 0.0513], ["Si", 0.8349, 0.0013, 0.0515], ["Si", 0.6678, 0.1677, 0.0525], ["Si", 0.8325, 0.4995, 0.0515], ["Si", 0.0004, 0.833, 0.0508], ["Si", 0.9998, 0.3343, 0.0516], ["C", 0.1667, 0.5, 0.0649], ["C", 0.3333, 0.8333, 0.0649], ["C", 0.1667, 1.0, 0.0649], ["C", 0.3333, 0.3333, 0.0649], ["C", 0.5, 0.6667, 0.0649], ["C", 0.5, 0.1667, 0.0649], ["C", 0.6667, 0.5, 0.0649], ["C", 0.8333, 0.8333, 0.0649], ["C", 0.6667, 1.0, 0.0649], ["C", 0.8333, 0.3333, 0.0649], ["C", 0.0, 0.6667, 0.0649], ["C", 0.0, 0.1667, 0.0649], ["Si", 0.1667, 0.5, 0.1039], ["Si", 0.3333, 0.8333, 0.1039], ["Si", 0.1667, 1.0, 0.1039], ["Si", 0.3333, 0.3333, 0.1039], ["Si", 0.5, 0.6667, 0.1039], ["Si", 0.5, 0.1667, 0.1039], ["Si", 0.6667, 0.5, 0.1039], ["Si", 0.8333, 0.8333, 0.1039], ["Si", 0.6667, 1.0, 0.1039], ["Si", 0.8333, 0.3333, 0.1039], ["Si", 0.0, 0.6667, 0.1039], ["Si", 0.0, 0.1667, 0.1039], ["C", 0.1667, 0.6667, 0.117], ["C", 0.3333, 0.0, 0.117], ["C", 0.1667, 0.1667, 0.117], ["C", 0.3333, 0.5, 0.117], ["C", 0.5, 0.8333, 0.117], ["C", 0.5, 0.3333, 0.117], ["C", 0.6667, 0.6667, 0.117], ["C", 0.8333, 0.0, 0.117], ["C", 0.6667, 0.1667, 0.117], ["C", 0.8333, 0.5, 0.117], ["C", 0.0, 0.8333, 0.117], ["C", 0.0, 0.3333, 0.117], ["Si", 0.1667, 0.6667, 0.1559], ["Si", 0.3333, 0.0, 0.1559], ["Si", 0.1667, 0.1667, 0.1559], ["Si", 0.3333, 0.5, 0.1559], ["Si", 0.5, 0.8333, 0.1559], ["Si", 0.5, 0.3333, 0.1559], ["Si", 0.6667, 0.6667, 0.1559], ["Si", 0.8333, 0.0, 0.1559], ["Si", 0.6667, 0.1667, 0.1559], ["Si", 0.8333, 0.5, 0.1559], ["Si", 0.0, 0.8333, 0.1559], ["Si", 0.0, 0.3333, 0.1559], ["C", 1.0, 0.5, 0.1688], ["C", 0.1667, 0.8333, 0.1688], ["C", 0.0, 0.0, 0.1688], ["C", 0.1667, 0.3333, 0.1688], ["C", 0.3333, 0.6667, 0.1688], ["C", 0.3333, 0.1667, 0.1688], ["C", 0.5, 0.5, 0.1688], ["C", 0.6667, 0.8333, 0.1688], ["C", 0.5, 1.0, 0.1688], ["C", 0.6667, 0.3333, 0.1688], ["C", 0.8333, 0.6667, 0.1688], ["C", 0.8333, 0.1667, 0.1688], ["Si", 1.0, 0.5, 0.2079], ["Si", 0.1667, 0.8333, 0.2079], ["Si", 0.0, 0.0, 0.2079], ["Si", 0.1667, 0.3333, 0.2079], ["Si", 0.3333, 0.6667, 0.2079], ["Si", 0.3333, 0.1667, 0.2079], ["Si", 0.5, 0.5, 0.2079], ["Si", 0.6667, 0.8333, 0.2079], ["Si", 0.5, 1.0, 0.2079], ["Si", 0.6667, 0.3333, 0.2079], ["Si", 0.8333, 0.6667, 0.2079], ["Si", 0.8333, 0.1667, 0.2079], ["C", 0.1667, 0.6667, 0.2209], ["C", 0.3333, 0.0, 0.2209], ["C", 0.1667, 0.1667, 0.2209], ["C", 0.3333, 0.5, 0.2209], ["C", 0.5, 0.8333, 0.2209], ["C", 0.5, 0.3333, 0.2209], ["C", 0.6667, 0.6667, 0.2209], ["C", 0.8333, 0.0, 0.2209], ["C", 0.6667, 0.1667, 0.2209], ["C", 0.8333, 0.5, 0.2209], ["C", 0.0, 0.8333, 0.2209], ["C", 0.0, 0.3333, 0.2209], ["H", 0.1667, 0.6667, 0.243], ["H", 0.3333, 0.0, 0.243], ["H", 0.1667, 0.1667, 0.243], ["H", 0.3333, 0.5, 0.243], ["H", 0.5, 0.8333, 0.243], ["H", 0.5, 0.3333, 0.243], ["H", 0.6667, 0.6667, 0.243], ["H", 0.8333, 0.0, 0.243], ["H", 0.6667, 0.1667, 0.243], ["H", 0.8333, 0.5, 0.243], ["H", 0.0, 0.8333, 0.243], ["H", 0.0, 0.3333, 0.243], ["Sr", 0.8041, 0.0285, 0.8208], ["O", 0.9514, 0.5547, 0.6569], ["O", 0.7153, 0.5482, 0.9065], ["La", 0.5289, 0.083, 0.8676], ["La", 0.6366, 0.9486, 0.6311], ["La", 0.7336, 0.5395, 0.6322], ["Sr", 0.0884, 0.3712, 0.8672], ["O", 0.3079, 0.1747, 0.6001], ["O", 0.2626, 0.6127, 0.8462], ["O", 0.0902, 0.1906, 0.6507], ["O", 0.3978, 0.8707, 0.8964], ["O", 0.2146, 0.7881, 0.7785], ["O", 0.6933, 0.1621, 0.9088], ["O", 0.8805, 0.2733, 0.8353], ["O", 0.0627, 0.9722, 0.7173], ["O", 0.9616, 0.9507, 0.8417], ["La", 0.1949, 0.7111, 0.6328], ["La", 0.5076, 0.4133, 0.8772], ["O", 0.9946, 0.5206, 0.9649], ["O", 0.3839, 0.6824, 0.967], ["O", 0.232, 0.5425, 0.6583], ["La", 0.5995, 0.654, 0.9396], ["O", 0.4679, 0.4578, 0.9673], ["La", 0.0103, 0.5931, 0.7548], ["O", 0.6106, 0.6288, 0.8471], ["La", 0.8311, 0.7442, 0.8721], ["Sr", 0.4332, 0.1272, 0.6337], ["O", 0.0963, 0.4748, 0.7809], ["La", 0.0207, 0.9562, 0.6243], ["O", 0.8223, 0.1439, 0.5992], ["La", 0.6212, 0.0975, 0.6987], ["O", 0.6166, 0.8979, 0.7165], ["Sr", 0.3759, 0.7072, 0.6971], ["O", 0.7656, 0.1685, 0.6601], ["La", 0.4008, 0.2746, 0.8095], ["Sr", 0.0246, 0.4212, 0.6937], ["O", 0.2903, 0.303, 0.8495], ["O", 0.1875, 0.3436, 0.7145], ["La", 0.2236, 0.1853, 0.6879], ["O", 0.6706, 0.3356, 0.602], ["O", 0.6219, 0.3852, 0.7823], ["La", 0.2739, 0.2715, 0.9372], ["O", 0.2766, 0.9888, 0.843], ["Sr", 0.4595, 0.0422, 0.9393], ["La", 0.0803, 0.8685, 0.8094], ["La", 0.4853, 0.7366, 0.8735], ["O", 0.5914, 0.3083, 0.8432], ["O", 0.949, 0.6565, 0.8428], ["La", 0.0164, 0.8094, 0.9439], ["O", 0.0068, 0.0081, 0.9635], ["O", 0.8565, 0.6935, 0.5985], ["O", 0.4557, 0.9089, 0.6641], ["O", 0.4993, 0.9967, 0.6005], ["La", 0.9586, 0.3179, 0.6302], ["O", 0.0113, 0.5121, 0.6002], ["O", 0.2168, 0.1068, 0.7817], ["O", 0.7935, 0.653, 0.7245], ["O", 0.159, 0.3482, 0.9664], ["Sr", 0.1975, 0.5538, 0.9365], ["O", 0.1713, 0.9448, 0.6569], ["Sr", 0.1558, 0.7318, 0.8736], ["O", 0.0235, 0.5083, 0.9011], ["La", 0.8111, 0.8771, 0.7345], ["La", 0.9901, 0.7584, 0.6876], ["O", 0.5275, 0.5117, 0.6001], ["O", 0.0502, 0.8596, 0.8988], ["Sr", 0.2645, 0.982, 0.7447], ["La", 0.3293, 0.4234, 0.6295], ["O", 0.3325, 0.1436, 0.9668], ["O", 0.9008, 0.6563, 0.7866], ["O", 0.6868, 0.8658, 0.9654], ["La", 0.8066, 0.4013, 0.9282], ["La", 0.8205, 0.4314, 0.8202], ["O", 0.3934, 0.5126, 0.9081], ["O", 0.6889, 0.8354, 0.5987], ["O", 0.8051, 0.3498, 0.7237], ["O", 0.0678, 0.1905, 0.9046], ["O", 0.1461, 0.6848, 0.7133], ["Sr", 0.172, 0.3101, 0.7626], ["O", 0.3918, 0.1861, 0.9013], ["O", 0.2125, 0.8415, 0.9662], ["O", 0.8459, 0.7793, 0.6538], ["La", 0.307, 0.646, 0.8012], ["O", 0.805, 0.6502, 0.9654], ["O", 0.1405, 0.3223, 0.5983], ["Sr", 0.6654, 0.6381, 0.7974], ["O", 0.6473, 0.3078, 0.9656], ["O", 0.709, 0.8338, 0.9026], ["La", 0.8391, 0.0609, 0.928], ["O", 0.3379, 0.665, 0.6014], ["O", 0.3926, 0.4853, 0.7871], ["La", 0.1645, 0.081, 0.8728], ["O", 0.8305, 0.1825, 0.9656], ["O", 0.4589, 0.1702, 0.7179], ["O", 0.7784, 0.8831, 0.7789], ["O", 0.4433, 0.338, 0.659], ["La", 0.6316, 0.4026, 0.735], ["O", 0.5734, 0.9252, 0.8426], ["O", 0.1615, 0.8519, 0.5995]]}, "structure_after_r2scan": {"lattice_angstrom": [[9.228, 5.328, 0.0], [-9.228, 5.328, 0.0], [0.0, 0.0, 48.446]], "sites_fractional": [["Si", 0.0013, 0.5018, 0.5664], ["Si", 0.1699, 0.8384, 0.5669], ["Si", 0.0009, 0.0023, 0.5561], ["Si", 0.1579, 0.3314, 0.5653], ["Si", 0.3366, 0.6679, 0.5682], ["Si", 0.332, 0.17, 0.5668], ["Si", 0.5036, 0.4997, 0.5671], ["Si", 0.6725, 0.8302, 0.5659], ["Si", 0.4992, 0.0008, 0.5664], ["Si", 0.668, 0.3317, 0.567], ["Si", 0.8336, 0.665, 0.5656], ["Si", 0.8283, 0.1624, 0.5649], ["C", 0.1697, 0.67, 0.554], ["C", 0.3335, 0.0029, 0.5533], ["C", 0.1673, 0.1696, 0.5517], ["C", 0.3328, 0.4985, 0.5544], ["C", 0.5036, 0.8337, 0.554], ["C", 0.501, 0.333, 0.5535], ["C", 0.6675, 0.6644, 0.5525], ["C", 0.8328, 0.9993, 0.5513], ["C", 0.6648, 0.1654, 0.5526], ["C", 0.8342, 0.4997, 0.553], ["C", 0.001, 0.8338, 0.5526], ["C", 0.9948, 0.3324, 0.5523], ["Si", 0.168, 0.6675, 0.5146], ["Si", 0.3341, 0.0006, 0.5143], ["Si", 0.1678, 0.168, 0.5126], ["Si", 0.3333, 0.5002, 0.5147], ["Si", 0.5001, 0.8327, 0.5146], ["Si", 0.5006, 0.3331, 0.5145], ["Si", 0.6658, 0.6651, 0.5139], ["Si", 0.8323, 0.9999, 0.5123], ["Si", 0.6661, 0.167, 0.514], ["Si", 0.8327, 0.4992, 0.5142], ["Si", 0.0002, 0.8325, 0.5128], ["Si", 0.9986, 0.3338, 0.5137], ["C", 0.1667, 0.5, 0.5008], ["C", 0.3333, 0.8333, 0.5008], ["C", 0.1667, 1.0, 0.5008], ["C", 0.3333, 0.3333, 0.5008], ["C", 0.5, 0.6667, 0.5008], ["C", 0.5, 0.1667, 0.5008], ["C", 0.6667, 0.5, 0.5008], ["C", 0.8333, 0.8333, 0.5008], ["C", 0.6667, 1.0, 0.5008], ["C", 0.8333, 0.3333, 0.5008], ["C", 0.0, 0.6667, 0.5008], ["C", 0.0, 0.1667, 0.5008], ["Si", 0.1667, 0.5, 0.4617], ["Si", 0.3333, 0.8333, 0.4617], ["Si", 0.1667, 1.0, 0.4617], ["Si", 0.3333, 0.3333, 0.4617], ["Si", 0.5, 0.6667, 0.4617], ["Si", 0.5, 0.1667, 0.4617], ["Si", 0.6667, 0.5, 0.4617], ["Si", 0.8333, 0.8333, 0.4617], ["Si", 0.6667, 1.0, 0.4617], ["Si", 0.8333, 0.3333, 0.4617], ["Si", 0.0, 0.6667, 0.4617], ["Si", 0.0, 0.1667, 0.4617], ["C", 0.1667, 0.6667, 0.4487], ["C", 0.3333, 0.0, 0.4487], ["C", 0.1667, 0.1667, 0.4487], ["C", 0.3333, 0.5, 0.4487], ["C", 0.5, 0.8333, 0.4487], ["C", 0.5, 0.3333, 0.4487], ["C", 0.6667, 0.6667, 0.4487], ["C", 0.8333, 0.0, 0.4487], ["C", 0.6667, 0.1667, 0.4487], ["C", 0.8333, 0.5, 0.4487], ["C", 0.0, 0.8333, 0.4487], ["C", 0.0, 0.3333, 0.4487], ["Si", 0.1667, 0.6667, 0.4097], ["Si", 0.3333, 0.0, 0.4097], ["Si", 0.1667, 0.1667, 0.4097], ["Si", 0.3333, 0.5, 0.4097], ["Si", 0.5, 0.8333, 0.4097], ["Si", 0.5, 0.3333, 0.4097], ["Si", 0.6667, 0.6667, 0.4097], ["Si", 0.8333, 0.0, 0.4097], ["Si", 0.6667, 0.1667, 0.4097], ["Si", 0.8333, 0.5, 0.4097], ["Si", 0.0, 0.8333, 0.4097], ["Si", 0.0, 0.3333, 0.4097], ["C", 1.0, 0.5, 0.3969], ["C", 0.1667, 0.8333, 0.3969], ["C", 0.0, 0.0, 0.3969], ["C", 0.1667, 0.3333, 0.3969], ["C", 0.3333, 0.6667, 0.3969], ["C", 0.3333, 0.1667, 0.3969], ["C", 0.5, 0.5, 0.3969], ["C", 0.6667, 0.8333, 0.3969], ["C", 0.5, 1.0, 0.3969], ["C", 0.6667, 0.3333, 0.3969], ["C", 0.8333, 0.6667, 0.3969], ["C", 0.8333, 0.1667, 0.3969], ["Si", 1.0, 0.5, 0.3578], ["Si", 0.1667, 0.8333, 0.3578], ["Si", 0.0, 0.0, 0.3578], ["Si", 0.1667, 0.3333, 0.3578], ["Si", 0.3333, 0.6667, 0.3578], ["Si", 0.3333, 0.1667, 0.3578], ["Si", 0.5, 0.5, 0.3578], ["Si", 0.6667, 0.8333, 0.3578], ["Si", 0.5, 1.0, 0.3578], ["Si", 0.6667, 0.3333, 0.3578], ["Si", 0.8333, 0.6667, 0.3578], ["Si", 0.8333, 0.1667, 0.3578], ["C", 0.1667, 0.6667, 0.3448], ["C", 0.3333, 0.0, 0.3448], ["C", 0.1667, 0.1667, 0.3448], ["C", 0.3333, 0.5, 0.3448], ["C", 0.5, 0.8333, 0.3448], ["C", 0.5, 0.3333, 0.3448], ["C", 0.6667, 0.6667, 0.3448], ["C", 0.8333, 0.0, 0.3448], ["C", 0.6667, 0.1667, 0.3448], ["C", 0.8333, 0.5, 0.3448], ["C", 0.0, 0.8333, 0.3448], ["C", 0.0, 0.3333, 0.3448], ["H", 0.1667, 0.6667, 0.3227], ["H", 0.3333, 0.0, 0.3227], ["H", 0.1667, 0.1667, 0.3227], ["H", 0.3333, 0.5, 0.3227], ["H", 0.5, 0.8333, 0.3227], ["H", 0.5, 0.3333, 0.3227], ["H", 0.6667, 0.6667, 0.3227], ["H", 0.8333, 0.0, 0.3227], ["H", 0.6667, 0.1667, 0.3227], ["H", 0.8333, 0.5, 0.3227], ["H", 0.0, 0.8333, 0.3227], ["H", 0.0, 0.3333, 0.3227], ["Si", 0.9971, 0.5023, 0.9987], ["Si", 0.1778, 0.8306, 0.9994], ["Si", 0.0025, 0.0055, 0.998], ["Si", 0.1635, 0.3401, 1.0], ["Si", 0.3428, 0.6673, 0.9995], ["Si", 0.3334, 0.1648, 1.0], ["Si", 0.4893, 0.4877, 0.0005], ["Si", 0.6728, 0.8401, 0.9989], ["Si", 0.5025, 0.0006, 0.0089], ["Si", 0.66, 0.3283, 0.9991], ["Si", 0.8237, 0.6591, 0.9989], ["Si", 0.8351, 0.1702, 0.9991], ["C", 0.1706, 0.6642, 0.0123], ["C", 0.334, 0.9992, 0.014], ["C", 0.1674, 0.1698, 0.012], ["C", 0.332, 0.4994, 0.014], ["C", 0.5049, 0.8353, 0.0136], ["C", 0.498, 0.3285, 0.0139], ["C", 0.661, 0.665, 0.0117], ["C", 0.8373, 0.0035, 0.0125], ["C", 0.6685, 0.1677, 0.0136], ["C", 0.8287, 0.4972, 0.0124], ["C", 0.0021, 0.832, 0.0097], ["C", 0.9969, 0.3362, 0.013], ["Si", 0.1668, 0.6651, 0.0514], ["Si", 0.3327, 0.9999, 0.0531], ["Si", 0.1666, 0.1678, 0.0513], ["Si", 0.3324, 0.4995, 0.0521], ["Si", 0.5009, 0.8328, 0.0529], ["Si", 0.4996, 0.3329, 0.0521], ["Si", 0.6656, 0.6662, 0.0512], ["Si", 0.8349, 0.0009, 0.0514], ["Si", 0.6679, 0.1677, 0.0529], ["Si", 0.8321, 0.4994, 0.0514], ["Si", 0.0, 0.8325, 0.0506], ["Si", 0.9996, 0.3339, 0.0516], ["C", 0.1667, 0.5, 0.0649], ["C", 0.3333, 0.8333, 0.0649], ["C", 0.1667, 1.0, 0.0649], ["C", 0.3333, 0.3333, 0.0649], ["C", 0.5, 0.6667, 0.0649], ["C", 0.5, 0.1667, 0.0649], ["C", 0.6667, 0.5, 0.0649], ["C", 0.8333, 0.8333, 0.0649], ["C", 0.6667, 1.0, 0.0649], ["C", 0.8333, 0.3333, 0.0649], ["C", 0.0, 0.6667, 0.0649], ["C", 0.0, 0.1667, 0.0649], ["Si", 0.1667, 0.5, 0.1039], ["Si", 0.3333, 0.8333, 0.1039], ["Si", 0.1667, 1.0, 0.1039], ["Si", 0.3333, 0.3333, 0.1039], ["Si", 0.5, 0.6667, 0.1039], ["Si", 0.5, 0.1667, 0.1039], ["Si", 0.6667, 0.5, 0.1039], ["Si", 0.8333, 0.8333, 0.1039], ["Si", 0.6667, 1.0, 0.1039], ["Si", 0.8333, 0.3333, 0.1039], ["Si", 0.0, 0.6667, 0.1039], ["Si", 0.0, 0.1667, 0.1039], ["C", 0.1667, 0.6667, 0.117], ["C", 0.3333, 0.0, 0.117], ["C", 0.1667, 0.1667, 0.117], ["C", 0.3333, 0.5, 0.117], ["C", 0.5, 0.8333, 0.117], ["C", 0.5, 0.3333, 0.117], ["C", 0.6667, 0.6667, 0.117], ["C", 0.8333, 0.0, 0.117], ["C", 0.6667, 0.1667, 0.117], ["C", 0.8333, 0.5, 0.117], ["C", 0.0, 0.8333, 0.117], ["C", 0.0, 0.3333, 0.117], ["Si", 0.1667, 0.6667, 0.1559], ["Si", 0.3333, 0.0, 0.1559], ["Si", 0.1667, 0.1667, 0.1559], ["Si", 0.3333, 0.5, 0.1559], ["Si", 0.5, 0.8333, 0.1559], ["Si", 0.5, 0.3333, 0.1559], ["Si", 0.6667, 0.6667, 0.1559], ["Si", 0.8333, 0.0, 0.1559], ["Si", 0.6667, 0.1667, 0.1559], ["Si", 0.8333, 0.5, 0.1559], ["Si", 0.0, 0.8333, 0.1559], ["Si", 0.0, 0.3333, 0.1559], ["C", 1.0, 0.5, 0.1688], ["C", 0.1667, 0.8333, 0.1688], ["C", 0.0, 0.0, 0.1688], ["C", 0.1667, 0.3333, 0.1688], ["C", 0.3333, 0.6667, 0.1688], ["C", 0.3333, 0.1667, 0.1688], ["C", 0.5, 0.5, 0.1688], ["C", 0.6667, 0.8333, 0.1688], ["C", 0.5, 1.0, 0.1688], ["C", 0.6667, 0.3333, 0.1688], ["C", 0.8333, 0.6667, 0.1688], ["C", 0.8333, 0.1667, 0.1688], ["Si", 1.0, 0.5, 0.2079], ["Si", 0.1667, 0.8333, 0.2079], ["Si", 0.0, 0.0, 0.2079], ["Si", 0.1667, 0.3333, 0.2079], ["Si", 0.3333, 0.6667, 0.2079], ["Si", 0.3333, 0.1667, 0.2079], ["Si", 0.5, 0.5, 0.2079], ["Si", 0.6667, 0.8333, 0.2079], ["Si", 0.5, 1.0, 0.2079], ["Si", 0.6667, 0.3333, 0.2079], ["Si", 0.8333, 0.6667, 0.2079], ["Si", 0.8333, 0.1667, 0.2079], ["C", 0.1667, 0.6667, 0.2209], ["C", 0.3333, 0.0, 0.2209], ["C", 0.1667, 0.1667, 0.2209], ["C", 0.3333, 0.5, 0.2209], ["C", 0.5, 0.8333, 0.2209], ["C", 0.5, 0.3333, 0.2209], ["C", 0.6667, 0.6667, 0.2209], ["C", 0.8333, 0.0, 0.2209], ["C", 0.6667, 0.1667, 0.2209], ["C", 0.8333, 0.5, 0.2209], ["C", 0.0, 0.8333, 0.2209], ["C", 0.0, 0.3333, 0.2209], ["H", 0.1667, 0.6667, 0.243], ["H", 0.3333, 0.0, 0.243], ["H", 0.1667, 0.1667, 0.243], ["H", 0.3333, 0.5, 0.243], ["H", 0.5, 0.8333, 0.243], ["H", 0.5, 0.3333, 0.243], ["H", 0.6667, 0.6667, 0.243], ["H", 0.8333, 0.0, 0.243], ["H", 0.6667, 0.1667, 0.243], ["H", 0.8333, 0.5, 0.243], ["H", 0.0, 0.8333, 0.243], ["H", 0.0, 0.3333, 0.243], ["Sr", 0.7827, 0.9986, 0.8188], ["O", 0.9196, 0.519, 0.6562], ["O", 0.6898, 0.5237, 0.9067], ["La", 0.5739, 0.081, 0.8674], ["La", 0.6068, 0.9246, 0.6295], ["La", 0.7127, 0.5097, 0.6315], ["Sr", 0.0533, 0.3474, 0.8694], ["O", 0.3097, 0.1784, 0.5996], ["O", 0.2347, 0.5818, 0.8476], ["O", 0.0507, 0.1548, 0.6499], ["O", 0.3931, 0.8652, 0.8945], ["O", 0.1648, 0.7511, 0.7768], ["O", 0.6898, 0.1573, 0.9106], ["O", 0.8188, 0.2207, 0.8424], ["O", 0.0181, 0.927, 0.7171], ["O", 0.9283, 0.9226, 0.8426], ["La", 0.1742, 0.6833, 0.6328], ["La", 0.4796, 0.3833, 0.8767], ["O", 0.9922, 0.5194, 0.9652], ["O", 0.3834, 0.6828, 0.9672], ["O", 0.1988, 0.5026, 0.6571], ["La", 0.5878, 0.6406, 0.9389], ["O", 0.4616, 0.4523, 0.9677], ["La", 0.9756, 0.5473, 0.7543], ["O", 0.5853, 0.6007, 0.8483], ["La", 0.8067, 0.7156, 0.8725], ["Sr", 0.3754, 0.0732, 0.6347], ["O", 0.0424, 0.4289, 0.7858], ["La", 0.9753, 0.9153, 0.6247], ["O", 0.8121, 0.1328, 0.5981], ["La", 0.5954, 0.0617, 0.6991], ["O", 0.5882, 0.8604, 0.7172], ["Sr", 0.3464, 0.6682, 0.6969], ["O", 0.7327, 0.1351, 0.6594], ["La", 0.363, 0.1796, 0.8117], ["Sr", 0.9906, 0.384, 0.6934], ["O", 0.2742, 0.2654, 0.8465], ["O", 0.1452, 0.3064, 0.7157], ["La", 0.1749, 0.1476, 0.6877], ["O", 0.6762, 0.3321, 0.6006], ["O", 0.5731, 0.3259, 0.7839], ["La", 0.2539, 0.2619, 0.9376], ["O", 0.2271, 0.9561, 0.8368], ["Sr", 0.4423, 0.0411, 0.9363], ["La", 0.0129, 0.8285, 0.8056], ["La", 0.4612, 0.7115, 0.8725], ["O", 0.571, 0.2766, 0.8446], ["O", 0.9216, 0.6279, 0.8411], ["La", 0.0146, 0.8152, 0.944], ["O", 0.0061, 0.0132, 0.9637], ["O", 0.8505, 0.6769, 0.5989], ["O", 0.4188, 0.8657, 0.6625], ["O", 0.4933, 1.0, 0.6], ["La", 0.9351, 0.2972, 0.6302], ["O", 0.0086, 0.5019, 0.6], ["O", 0.1776, 0.0712, 0.7795], ["O", 0.7567, 0.6099, 0.7231], ["O", 0.1566, 0.3566, 0.9668], ["Sr", 0.1961, 0.5646, 0.9365], ["O", 0.1273, 0.9075, 0.6575], ["Sr", 0.144, 0.7244, 0.8709], ["O", 0.0142, 0.5006, 0.9012], ["La", 0.7781, 0.8292, 0.7357], ["La", 0.9555, 0.7179, 0.6876], ["O", 0.5176, 0.5038, 0.6008], ["O", 0.0302, 0.8346, 0.8985], ["Sr", 0.2258, 0.945, 0.7432], ["La", 0.3103, 0.39, 0.6295], ["O", 0.3263, 0.1396, 0.9669], ["O", 0.846, 0.5922, 0.7847], ["O", 0.6852, 0.857, 0.9654], ["La", 0.8029, 0.4003, 0.9299], ["La", 0.7959, 0.4015, 0.8197], ["O", 0.3763, 0.4977, 0.9084], ["O", 0.7054, 0.8382, 0.5988], ["O", 0.772, 0.3045, 0.7241], ["O", 0.0485, 0.1691, 0.9045], ["O", 0.1119, 0.6427, 0.7122], ["Sr", 0.1555, 0.2904, 0.7646], ["O", 0.3558, 0.1659, 0.9031], ["O", 0.211, 0.8386, 0.9659], ["O", 0.8119, 0.7449, 0.6535], ["La", 0.2653, 0.6238, 0.8017], ["O", 0.8045, 0.6485, 0.965], ["O", 0.1285, 0.3108, 0.5982], ["Sr", 0.6096, 0.5856, 0.7983], ["O", 0.6419, 0.3027, 0.9662], ["O", 0.6922, 0.8194, 0.9021], ["La", 0.8237, 0.0453, 0.9291], ["O", 0.3422, 0.6715, 0.602], ["O", 0.3667, 0.504, 0.7814], ["La", 0.1375, 0.0547, 0.8719], ["O", 0.8268, 0.1782, 0.966], ["O", 0.4343, 0.1296, 0.719], ["O", 0.7863, 0.8403, 0.782], ["O", 0.3922, 0.285, 0.6603], ["La", 0.5997, 0.3574, 0.7371], ["O", 0.5521, 0.8945, 0.8395], ["O", 0.1624, 0.8515, 0.6005]]}, "definitions": "The barrier for holes is the channel's valence edge less the insulator's, and that for electrons is the insulator's conduction edge less the channel's. By our own rule, the glass's valence edge passes over one filled level for every 20 anions, which in oxides usually puts it 0.2 to 0.7 eV under the highest, and with nitrogen can put it further. Its conduction edge passes over up to as many empty levels that are spread over fewer than ten atoms.", "run_times": ["r²SCAN and HSE06 on the channel's crystal (8 atoms): 8 s on 16 vCPUs (Intel Xeon).", "melt, quench and vibrations of the glass with PET-MAD, 6 runs (94 atoms): 1,243 to 1,308 s each on 4 vCPUs (AMD EPYC).", "r²SCAN relaxation of the glass in the DFT code, 6 runs (94 atoms): 327 to 1,416 s each on 16 vCPUs (Intel Xeon).", "levels of the glass in the DFT code, once with HSE06 and twice with dielectric-dependent PBE0, 6 runs (94 atoms): 475 to 871 s each on 16 vCPUs (Intel Xeon).", "melt and quench of the insulator on the channel with PET-MAD, 10 runs (267 atoms): 1,314 to 2,033 s each on 16 vCPUs (AMD EPYC).", "r²SCAN relaxation of the stack in the DFT code, 10 runs (363 atoms): 246 to 812 s each on 16 vCPUs (Intel Xeon)."]}